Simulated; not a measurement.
{"formula": "Ge3SeS2", "space_group": "P2_1/m", "property": "effective masses", "method": {"name": "r²SCAN+rVV10 without spin–orbit coupling or phonons, as the bare bands' conductivity masses, averaged over each edge's carriers at 300 K", "program": "The DFT code and BoltzTraP2 26.3.1", "known_error": "In our tests against HSE06 with spin–orbit coupling, r²SCAN's mean masses were 8% off for the electrons of 12 semiconductors and 13% off for the holes of nine, which were mostly too light."}, "notes": ["A carrier's mass is the harmonic mean over directions.", "The distance to the next band is the least at one k-point, among the states within 0.1 eV of the edge.", "Coordinates of k are in the reciprocal axes of the conventional cell."], "caution": "The crystal's structure or ground state is in some doubt; see the notes after the results.", "structure": {"cell": {"a": 5.785, "b": 3.664, "c": 12.435, "beta": 98.87}, "sites": [["Ge", "2e", 0.1215, 0.25, 0.1519], ["Ge", "2e", 0.255, 0.25, 0.4931], ["Ge", "2e", 0.3393, 0.25, 0.8312], ["Se", "2e", 0.5227, 0.25, 0.2841], ["S", "2e", 0.7333, 0.25, 0.9491], ["S", "2e", 0.9478, 0.25, 0.6117]], "relaxed_in": "r²SCAN+rVV10", "starting_structure": "a calculated one from the Alexandria database"}, "values": {"electron_mass_mₑ": 0.22, "electron_masses_by_direction_mₑ": {"at 8° from a": 0.15, "along b": 0.18, "at 8° from the normal to the ab plane": 0.73}, "electron_density_of_states_mass_mₑ": 0.41, "effective_density_of_conduction_states_at_300_K_per_cm3": 6.6e+18, "conduction_bottom_at": "near k = (0.35, 0, 0.38)", "distance_to_the_next_conduction_band_eV": 0.29, "hole_mass_mₑ": 0.75, "hole_masses_by_direction_mₑ": {"at 9° from the normal to the bc plane": 0.4, "along b": 0.92, "at 9° from c": 2.2}, "hole_density_of_states_mass_mₑ": 1.0, "effective_density_of_valence_states_at_300_K_per_cm3": 2.5e+19, "valence_top_at": "zone-boundary point k = (0, 0, 0.5)", "distance_to_the_next_valence_band_eV": 0.19}, "ground_state": {"method": "r²SCAN+rVV10", "program": "dft", "energy_above_hull_meV_per_atom": 64, "magnetic_order": "none"}, "notes_on_the_results": {"notes": ["The remaining notes are on the crystal's structure and ground state.", "At its size, the gap in r²SCAN+rVV10 is typically 20 to 40% too narrow, by our tests, and can be under half the real one."]}, "run_times": {"this_property": ["r²SCAN+rVV10 single point with band energies, 6 runs (12 atoms, 100 k-points): from 9 s (bands at 42 k-points) to 16 s (bands at 249 k-points) on 16 vCPUs, summing to 78 s.", "r²SCAN+rVV10 single point with band energies (12 atoms, 100 k-points, bands at 1 k-point): 14 s on 4 vCPUs (AMD EPYC).", "BoltzTraP2, band interpolation and Boltzmann transport (12 atoms, 5 bands, 598 irreducible k-points): 28 s on 4 vCPUs (AMD EPYC).", "Together these used 24 vCPU-minutes."]}}